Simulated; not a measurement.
{"formula": "SrSnWO6", "space_group": "P-31c", "property": "elastic stiffness", "method": {"name": "r²SCAN, from the stresses under strains of about 1% with the atoms relaxed, at 0 K", "program": "dft", "known_error": "In our tests of r²SCAN on semiconductors and insulators without moments, the bulk modulus was typically 6% from the measured one (167 crystals), and the shear modulus 4%, mostly too high (57)."}, "notes": ["The constants are the independent ones, in Voigt's notation, with x along a and y in the plane of a and b.", "The first three moduli are a polycrystal's, as Hill's means of Reuss's and Voigt's bounds, and they give the sound speeds and the Debye temperature. The hydrostatic bulk modulus is a single crystal's, in the limit of zero pressure. The minimum conductivity is Cahill's estimate of what vibrations alone would carry in the same solid fully disordered, at high temperature, and isn't the crystal's.", "An elastically stable crystal can still have unstable vibrations.", "The values leave out spin–orbit coupling.", "The remaining notes are on the crystal's structure and ground state.", "In a wide-gap oxide of Ti, V, Nb, Ta, Mo or W, the gap in r²SCAN is typically 0 to 15% below the measured edge of absorption, by our tests."], "structure": {"cell": {"a": 5.341, "c": 10.559}, "sites": [["Sr", "2b", 0, 0, 0], ["Sn", "2c", "1/3", "2/3", 0.25], ["W", "2d", "2/3", "1/3", 0.25], ["O", "12i", 0.0185, 0.3915, 0.6463]], "relaxed_in": "r²SCAN", "starting_structure": "a calculated one from the Alexandria database"}, "values": {"bulk_modulus_GPa": 97.1, "shear_modulus_GPa": 42.8, "young_modulus_GPa": 112, "poisson_ratio": 0.31, "elastically_stable": true, "elastic_constants_GPa": {"C11": 224, "C12": 117, "C13": 54.0, "C33": 94.5, "C44": 37.6, "C15": 16.0}, "density_g_per_cm3": 6.19, "hydrostatic_bulk_modulus_GPa": 84.0, "bulk_modulus_bounds_GPa": [84.0, 110], "shear_modulus_bounds_GPa": [38.8, 46.9], "universal_anisotropy_index": 1.4, "bulk_over_shear_modulus": 2.27, "young_moduli_along_x_y_z_GPa": [140, 140, 77.4], "linear_compressibilities_along_x_y_z_per_TPa": [1.54, 1.54, 8.82], "longitudinal_sound_speed_km_per_s": 4.99, "transverse_sound_speed_km_per_s": 2.63, "mean_sound_speed_km_per_s": 2.94, "debye_temperature_K": 359, "minimum_lattice_thermal_conductivity_W_per_m_K": 0.96}, "ground_state": {"method": "r²SCAN", "program": "dft", "energy_above_hull_meV_per_atom": 128, "magnetic_order": "none"}, "run_times": {"this_property": ["r²SCAN relaxation in a fixed cell for the elastic constants, 5 runs (18 atoms, 75 k-points): from 6 s (1 step) to 14 s (6 steps) on 16 vCPUs, summing to 60 s."]}}